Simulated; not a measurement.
{"formula": "Co5InGa4", "space_group": "P4/mmm", "property": "electric field gradients and quadrupole couplings", "method": {"name": "r²SCAN", "program": "dft", "known_error": "In our tests on 74 crystals, none a known magnet or with a U, 83 quadrupole couplings lay typically 10% from the measured ones, but small ones can be far off, and in four salts with nearly degenerate d orbitals Fe's Mössbauer splittings were mostly 1.6 to 3 times too large."}, "notes": ["The gradients are for atoms at rest. Vzz is the tensor's principal value of largest size. A coupling is the size of eQVzz/h, for the isotope's tabulated quadrupole moment Q (Stone, IAEA, INDC(NDS)-0833, 2021). A site's number counts its element's sites in the structure's order.", "Spin–orbit coupling is left out, which can move the gradients at and beside In. In our tests it moved some heavy elements' by next to nothing, and Bi's in Bi₂Se₃ by over half.", "The gradients are those of the magnetic state, whose order, uneven filling of the orbitals or slight distortion can give a site a gradient or an asymmetry that the structure's symmetry forbids. Where it makes a site's atoms differ, the largest is given. An NQR line leaves out the hyperfine field of that order, which would split it.", "The remaining notes are on the crystal's structure and ground state.", "r²SCAN puts the magnetic metals Cr, Fe and Co too low in energy beside many of their compounds, so one that has been made can seem unstable, most of all where that element is among its competing phases.", "r²SCAN can give a metal moments that are too large, or that the real one lacks, and can choose the wrong order."], "caution": "Some of these results are doubtful; see the notes after them.", "structure": {"cell": {"a": 2.904, "c": 14.683}, "sites": [["Co", "1a", 0, 0, 0], ["Co", "2g", 0, 0, 0.1897], ["Co", "2g", 0, 0, 0.3793], ["In", "1d", 0.5, 0.5, 0.5], ["Ga", "2h", 0.5, 0.5, 0.0958], ["Ga", "2h", 0.5, 0.5, 0.2877]], "relaxed_in": "r²SCAN", "starting_structure": "a calculated one from the Alexandria database"}, "values": {"sites": {"Co1": {"Vzz_1e21_V_per_m2": -2.51, "asymmetry": 0.92, "isotope": "59Co", "quadrupole_coupling_size_MHz": 25.5, "highest_NQR_line_MHz": 4.97}, "Co2": {"Vzz_1e21_V_per_m2": 2.93, "asymmetry": 0.97, "isotope": "59Co", "quadrupole_coupling_size_MHz": 29.8, "highest_NQR_line_MHz": 5.74}, "Co3": {"Vzz_1e21_V_per_m2": 2.08, "asymmetry": 0.94, "isotope": "59Co", "quadrupole_coupling_size_MHz": 21.1, "highest_NQR_line_MHz": 4.09}, "In": {"Vzz_1e21_V_per_m2": -1.74, "asymmetry": 0.05, "isotope": "115In", "quadrupole_coupling_size_MHz": 32.5, "highest_NQR_line_MHz": 5.41}, "Ga1": {"Vzz_1e21_V_per_m2": -0.81, "asymmetry": 0.02, "Vzz_axis": "at right angles to c", "isotope": "69Ga", "quadrupole_coupling_size_MHz": 3.36, "highest_NQR_line_MHz": 1.68}, "Ga2": {"Vzz_1e21_V_per_m2": -0.89, "asymmetry": 0.08, "Vzz_axis": "at right angles to c", "isotope": "69Ga", "quadrupole_coupling_size_MHz": 3.67, "highest_NQR_line_MHz": 1.84}}}, "ground_state": {"method": "r²SCAN", "program": "dft", "energy_above_hull_meV_per_atom": 50, "magnetic_order": "antiferromagnetic"}, "notes_on_the_results": {"notes": ["By Löwdin's projections, Ga1's p orbital along the axis of Vzz holds 0.83 electrons, and the two across it 0.81 each on average; Ga2's p orbital along the axis of Vzz holds 0.83 electrons, and the two across it 0.81 each on average. These counts move charge from anions to cations, so they compare only between sites with like neighbours, and to about 0.03 electron. In our tests an imbalance of under 0.2 electron followed the gradient poorly.", "At Co1, Co2, Co3 and In, a coarser mesh of k-points may change the gradient by up to a quarter, or by 0.04 × 10²¹ V/m² where it is small.", "Where the asymmetry is near 1, Vzz's sign and axis say little.", "The remaining notes are on the crystal's structure and ground state.", "In its magnetic order, a distortion strains the crystal by up to 1.7%, which is averaged out in the structure that is given."]}, "run_times": {"this_property": ["r²SCAN single point with electric field gradients, 2 runs (20 atoms, spin-polarised): 2.1 min (364 k-points) and 2.6 min (720 k-points) on 16 vCPUs (AMD EPYC).", "r²SCAN single point (20 atoms, 432 k-points, spin-polarised): 2.4 min on 16 vCPUs (AMD EPYC).", "Together these used 1.9 vCPU-hours."]}}